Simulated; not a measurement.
{"title": "A matched pair for the selective deposition of Ru: Ru(EtCp)₂, with BuPO₃H₂ as the inhibitor, on oxidised Ru and on SiOCH", "precursor": "Ru(EtCp)₂ [bis(ethylcyclopentadienyl)ruthenium]", "inhibitor": "BuPO₃H₂ [butylphosphonic acid]", "co-reactant": "H₂ [hydrogen]", "series": ["Selective deposition: Ru(EtCp)₂ [bis(ethylcyclopentadienyl)ruthenium], after BuPO₃H₂ [butylphosphonic acid], on two surfaces. The first is each member in turn, and the second is methylated amorphous SiO₂ (a model of SiOCH), with 2.8 Si–CH₃ and 1.4 OH per nm²", "Selective deposition: Ru(EtCp)₂ [bis(ethylcyclopentadienyl)ruthenium], after each inhibitor, on two surfaces. The first is a disordered RuO₂ layer on Ru(0001), with 3.8 OH per nm² (a model of ruthenium's native oxide), and the second is methylated amorphous SiO₂ (a model of SiOCH), with 2.8 Si–CH₃ and 1.4 OH per nm²"], "method": "Plane-wave PAW DFT, on periodic slabs. Learned potentials quenched any glass and proposed the poses and paths, and r²SCAN+rVV10 refined the lowest, so it gives the structures, bond lengths and charges. The other functionals' energies are single points on those structures, with hybrids only where the slab has a gap. A lower pose or path may exist, and only a few sorts of first reaction were searched. On a layer those were up to three sorts at what is left of the surface, and one attack on the inhibitor.", "known_errors": "Such calculations failed our test of whether they predict a measured selectivity. A kinetic rule, which we fixed beforehand, turned their energies into a call of growth on one surface, on the other, or with no selectivity. It was right for 22 of 50 published cases (44%), where always saying “no selectivity” is right for 25. Of the 25 selective cases it got 6 and had 3 backwards, and it called 9 of the other 25 selective. Where all the functionals agreed it was right for 19 of 38. On 24 further cases it got 11, as does that same guess. This tests the slabs, the energies and that rule together, and says nothing of any one energy's accuracy. The simpler comparisons of rates that are given here weren't tested themselves, and neither they nor the methods' agreement should be read as a forecast of whether or where a film grows. Each surface is one small, ideal patch, which is taken to stay as it is. A rate is that of the most reactive site that was found, however scarce, so a face with few such sites can seem as reactive as one with many. Steps, grain boundaries, dirt, later reactions, the precursor's decomposition in the gas and the growth of nuclei are left out, so a ratio of first steps' rates isn't a film's selectivity. This method's transition states missed our check against measurements: r²SCAN+rVV10 put 18 of 19, mostly of small molecules on silicon and metals, lower against the gas than experiments do, and was off by 0.38 eV on average (76% of their mean size, or 3.7 decades in a rate at 250 °C), and rev-vdW-DF2 by 0.30 eV (59%). A second check judged r²SCAN+rVV10's mean errors by pass marks that we fixed beforehand. Its measurements are mostly of small molecules, and its desorptions mostly of weakly bound ones, near 200 K. The 55 free-energy barriers to desorption from metals were 22% off, mostly too high, which passes, but is no better than guessing one value for all (rev-vdW-DF2 was 30% off, mostly too low, and misses). Without Au and Ag r²SCAN+rVV10's error is 32%, which would miss. The 31 on bare oxides and graphite were 18% off, which passes (rev-vdW-DF2 was 29% off, and misses). The 20 prefactors of desorption were 1.5 decades off, mostly too high, which only just passes, but is no better than guessing one value for all. The 16 free-energy barriers to a first reaction on metals were 26% off, mostly too low, which misses (rev-vdW-DF2 was 26% off, mostly too low, and misses). The 14 free-energy barriers to a layer's decomposition on metals were 51% off, mostly too high, which misses, and is no better than guessing one value for all (rev-vdW-DF2 was 50% off, and misses). The worst was four times too high, in a perfect layer that left its fragments no free site, and 3 more layers gave no value. The 10 chances that a precursor reacts at a collision were 4.2 decades off, too high in 8, which misses, and is no better than guessing one value for all (rev-vdW-DF2 was 4.0 decades off, too high in 8, and misses). About half of those references are our estimates from the dose that saturates a face, whereas the calculation is for its best site. The 12 chances that H₂ or CH₄ reacts at a collision with a metal were 1.6 decades off, too high in 12, which passes (rev-vdW-DF2 was 1.0 decades off, too high in 10, and passes). The 43 full layers' densities were 27% off, which misses. On metals the outcome was right for 42 of 43 molecules that react on heating, and 18 of 27 that leave whole, which misses. Another 5 of its slowest cases hadn't ended. No rate was checked for a precursor of Mo, Ru or Hf, on a native oxide, or for any precursor on a layer. The SiOCH slab may not be in its lowest form. ", "definitions": "Energies are electronic ones, in eV, with no zero-point term. A binding energy, a top and a reaction energy count from the surface and the molecule apart, and are negative where they lie lower. A reaction's top is its highest saddle, or what stands in for one, and its products may lie higher still. Its barrier is that top above the whole molecule's bound state, as it's given. No barrier was searched between that state and the gas or a path's start, so the desorption barrier is taken as the binding's size. A reaction's values are those of the site where its path was followed, and its product may lie lower at another. A table of the fastest reaction's rates takes each method's own fastest at each temperature. But on a layer each reaction's way in from the gas was followed too, and gives the top where it's the harder step. A layer's loss counts from the intact layer, with any co-reactant apart. It's that of one of the better-held molecules, so a weaker one may go sooner, and the last ones later. A method that has no value for it is given r²SCAN+rVV10's in the fates. Those and the uptakes are a freshly dosed layer's, before any co-reactant. A star marks what is bound to the surface, and ·H a molecule or ligand that has taken up a hydrogen.", "rates": {"about": "Rates are by transition-state theory, from each named method's energies on r²SCAN+rVV10's structures, with a value for each temperature. The spread is the range of the methods' logarithms. rev-vdW-DF2 and optB88-vdW are close kin, so their agreement shows little. Gases are ideal, with their translation, rigid rotation, symmetry number and spin. Calculated vibrations are r²SCAN+rVV10's harmonic ones, of the whole molecule and of the surface's light atoms that it engages. A small imaginary one counts as real, and any under 50 cm⁻¹ is raised to that. Estimated vibrations come from a rule of ours, which turns a gas's rigid motions into soft vibrations and is fitted to calculated ones, so their prefactors are only typical ones. On 919 calculated states, most of them outside that fit, it misses the free energy's thermal part by 12% on average (about 13-fold in a rate at 280 °C), and by far more with bulky ligands, so it's shifted to match a like calculated state where there is one. For a bulky precursor that is bonded or reacting on an insulator's layer, that shift instead comes from fits of ours to how tightly its structure is held, made on about 4,000 calculated states. With each face left out in turn, they miss those states' thermal part by 5% on average (about threefold in a rate at 250 °C). They're less sure in the most crowded states, and at a top that is no saddle. On a conductor's layer the same fits are used, and are less sure, since they were made on insulators. They're corrected there by half of their mean miss on the clean face, for that precursor or else for others. Every site is taken to cover 0.2 nm², to match the calculated one, to ignore its neighbours and to trap each molecule that strikes it while it's empty. Desorption follows from that by detailed balance. “At once” marks a constant over kT/h, about 10¹³ s⁻¹, where this theory fails and no spread is given. A reaction's rate is how fast an unreacted site is converted for good, if that were its only reaction. A product can fall back until its by-product leaves, or until a further step uses it up, which is assumed to take a second. Only the time that a site spends unreacted is counted, so a rate can exceed that step's. A layer's group that leaves as a molecule counts as lost only once it's in the gas. The rate includes the wait for a molecule, so it can't exceed the collisions, and methods that all reach that limit may still differ on the barrier. Tunnelling, other conformers and a weakly bound molecule's free gliding are left out, so the spread isn't the whole error. These are single steps on an ideal face, and not rates of growth.", "celsius": [150, 250, 350], "pressures_Pa": {"precursor": 10, "inhibitor": 100, "co-reactant": 100}}, "surfaces": {"oxidised Ru": {"is": "a disordered RuO₂ layer on Ru(0001), with 3.8 OH per nm² (a model of ruthenium's native oxide)", "note": "This is one patch of 1.6 nm², whose sites differ from each other and from other patches', and it has many forms of much the same energy. Its thickness and oxygen content were set, and not calculated. In r²SCAN+rVV10 some of its Ru have weak moments, which weren't checked against a measurement.", "work_function_eV": {"r²SCAN+rVV10": 5.54}}, "SiOCH": {"is": "methylated amorphous SiO₂ (a model of SiOCH), with 2.8 Si–CH₃ and 1.4 OH per nm²", "note": "This is one patch of 1.5 nm² of one glass, whose sites differ from each other and from other patches'. It has strained small rings, and hollows about 5 Å deep. Its methyls are all on top, where a real low-k film also has them inside, and often pores.", "slab's_band_edges_from_the_vacuum_eV": {"r²SCAN+rVV10": {"highest_filled": -7.73, "lowest_empty": -1.43}, "HSE06-D3(BJ)": {"highest_filled": -8.57, "lowest_empty": -1.24}}}}, "precursor_on_the_clean_surfaces": {"SiOCH": {"whole_molecule": {"shortest_distances_Å": {"its C to the face's H": 2.1}, "bader_charge_of_the_bound_molecule_e": 0.03, "binding_energy_eV": {"r²SCAN+rVV10": -0.84, "rev-vdW-DF2": -0.77, "optB88-vdW": -1.1, "HSE06-D3(BJ)": -0.97, "ωB97M-V": -0.9, "spread": "0.33 eV (39%)"}, "vibrations": "calculated", "desorption": {"log10_prefactor_per_second_at_250_C": 17.3, "log10_rate_constant_per_second": {"r²SCAN+rVV10": [8.6, 10.3, 11.4], "rev-vdW-DF2": [9.3, 10.9, 11.9], "optB88-vdW": [5.5, 7.8, 9.3], "HSE06-D3(BJ)": [7.0, 9.0, 10.3], "ωB97M-V": [7.8, 9.6, 10.8], "spread": [3.8, 2.6]}}}, "fastest_reaction_by_r²SCAN+rVV10_at_250_C": {"equation": "O–H* + Ru(EtCp)₂ → O–Ru(EtCp)* + EtCpH", "doubts": ["Some of these results are doubtful; see the notes after them."], "sort": "exchange of its EtCp with the face's O–H", "lengths_at_its_top_Å": {"O–H, parting": 1.24, "H–C, forming": 1.35, "Ru–O, forming": 2.17}, "desorption_barrier_of_the_by_product_eV": {"r²SCAN+rVV10": 1.73, "rev-vdW-DF2": 1.62, "optB88-vdW": 1.71, "HSE06-D3(BJ)": 1.57, "ωB97M-V": 1.57, "spread": "0.16 eV (9%)"}, "vibrations": "calculated", "log10_prefactor_per_second_at_250_C": 12.2, "notes_on_the_results": {"doubts": ["A stretch of its way has no located saddle, and a higher one may lie there."]}}}}, "inhibitor_on_the_clean_surfaces": {"oxidised Ru": {"doubts": ["Some of these results are doubtful; see the notes after them."], "whole_molecule": {"shortest_distances_Å": {"its O to the face's Ru": 2.06, "its H to the face's O": 1.51}, "its_most_stretched_bond": "O–H, by 6%", "bader_charge_of_the_bound_molecule_e": 0.12, "binding_energy_eV": {"r²SCAN+rVV10": -2.25, "rev-vdW-DF2": -1.76, "optB88-vdW": -2.08, "spread": "0.49 eV (22%)"}, "vibrations": "calculated", "desorption": {"log10_prefactor_per_second_at_250_C": 20.8, "log10_rate_constant_per_second": {"r²SCAN+rVV10": [-0.3], "rev-vdW-DF2": [0.6, 4.4, 7.1], "optB88-vdW": [-3.3, 1.3, 4.4]}}}, "fastest_reaction_by_r²SCAN+rVV10_at_250_C": {"equation": "OH* + BuPO₃H₂ → O₂P(OH)Bu* + H₂O (one of its paths)", "sort": "condensation of its O–H with the face's O–H group", "lengths_at_its_top_Å": {"O–H, parting": 0.98, "H–O, forming": 2.27, "Ru–O, forming": 2.45}, "reaction_energy_with_the_by_product_in_the_gas_eV": {"r²SCAN+rVV10": -1.04, "rev-vdW-DF2": -0.62, "optB88-vdW": -0.88, "spread": "0.42 eV (40%)"}, "desorption_barrier_of_the_by_product_eV": {"r²SCAN+rVV10": 1.47, "rev-vdW-DF2": 1.27, "optB88-vdW": 1.31, "spread": "0.20 eV (14%)"}, "vibrations": "calculated and estimated", "log10_prefactor_per_second_at_250_C": 13.2}, "other_reactions": [{"equation": "BuPO₃H₂ → O₂P(OH)Bu* + H*, by O–H scission", "doubts": ["Some of these results are doubtful; see the notes after them."], "notes_on_the_results": {"doubts": ["At 250 °C its product mostly falls back.", "Another proposed path, which might be lower, came to nothing in DFT."]}}, {"equation": "OH* + BuPO₃H₂ → O₂P(OH)Bu* + H₂O (one of its paths)", "r²SCAN+rVV10": {"reaction_energy_with_the_by_product_in_the_gas_eV": -0.72}, "notes_on_the_results": {"doubts": ["No barrier was found."]}}], "notes_on_the_results": {"doubts": ["The search for poses also met a reacted state (BuPO₃H₂ → PC₄H₁₀O₃* + H*) at about -2.7 eV in r²SCAN+rVV10, below the bound molecule and every product on the surface that is given. No path to it is given, so the molecule may be held more firmly than these values and rates suggest."]}}, "SiOCH": {"whole_molecule": {"shortest_distances_Å": {"its O to the face's H": 1.67, "its H to the face's O": 1.85}, "bader_charge_of_the_bound_molecule_e": 0.0, "binding_energy_eV": {"r²SCAN+rVV10": -1.29, "rev-vdW-DF2": -1.19, "optB88-vdW": -1.42, "HSE06-D3(BJ)": -1.35, "ωB97M-V": -1.29, "spread": "0.23 eV (18%)"}, "vibrations": "calculated", "desorption": {"log10_prefactor_per_second_at_250_C": 19.5, "log10_rate_constant_per_second": {"r²SCAN+rVV10": [5.1, 7.9, 9.7], "rev-vdW-DF2": [6.4, 8.9, 10.6], "optB88-vdW": [3.6, 6.6, 8.7], "HSE06-D3(BJ)": [4.4, 7.3, 9.3], "ωB97M-V": [5.1, 7.9, 9.7], "spread": [2.8, 2.3, 1.9]}}}, "fastest_reaction_by_r²SCAN+rVV10_at_250_C": {"equation": "OH* + BuPO₃H₂ → O₂P(OH)Bu* + H₂O", "sort": "condensation of its O–H with the face's O–H group", "lengths_at_its_top_Å": {"O–H, parting": 1.62, "Si–O, parting": 2.16, "H–O, forming": 1.0, "Si–O, forming": 1.68}, "reaction_energy_with_the_by_product_in_the_gas_eV": {"r²SCAN+rVV10": -0.32, "rev-vdW-DF2": -0.29, "optB88-vdW": -0.45, "HSE06-D3(BJ)": -0.42, "ωB97M-V": -0.37, "spread": "0.16 eV (50%)"}, "the_same_with_the_product_settled_to_a_lower_form_which_the_rates_do_not_use_eV": {"r²SCAN+rVV10": -0.58, "rev-vdW-DF2": -0.48, "optB88-vdW": -0.74, "HSE06-D3(BJ)": -0.67, "ωB97M-V": -0.69, "spread": "0.26 eV (45%)"}, "desorption_barrier_of_the_by_product_eV": {"r²SCAN+rVV10": 0.53, "rev-vdW-DF2": 0.46, "optB88-vdW": 0.53, "HSE06-D3(BJ)": 0.48, "ωB97M-V": 0.5, "spread": "0.07 eV (13%)"}, "vibrations": "calculated", "log10_prefactor_per_second_at_250_C": 11.7}, "other_reactions": [{"equation": "BuPO₃H₂ → O₂P(OH)Bu* + H*, by O–H scission, opening one of the face's Si–O bonds", "notes_on_the_results": {"doubts": ["At 250 °C its product mostly falls back.", "A path with a saddle 0.29 eV lower was passed over, for its poorer product or its other stages."]}}]}}, "inhibitor_layers": {"oxidised Ru": {"form": "a layer of PC₄H₁₀O₃ from BuPO₃H₂, held by O–Ru bonds, in place of some of the face's OH (BuPO₃H₂ + OH* → PC₄H₁₀O₃* + H₂O)", "doubts": ["Some of these results are doubtful; see the notes after them."], "molecules_in_the_cell": 6, "molecules_per_nm2": 3.8, "height_Å": 6.1, "bonds_to_the_face": {"O–Ru": {"for_each_molecule": 2.0, "mean_Å": 2.1}}, "hydrogen_bonds": {"its O–H to the face's O": {"for_each_molecule": 0.2, "mean_Å": 2.11}}, "share_of_the_face_hidden_from_above": 0.95, "widest_opening_from_above_Å": 1.2, "widest_opening_with_one_missing_Å": 2.9, "energy_of_adding_the_first_eV": {"r²SCAN+rVV10": -1.86, "rev-vdW-DF2": -1.62, "optB88-vdW": -1.79, "spread": "0.24 eV (13%)"}, "loss_by_heat": {"equation": "C₄H₁₀O₃P* → C₄H₁₀O₂P* + O*", "doubts": ["An acid's layer on a metal may also decompose by C–H scission, which wasn't searched, and so may go far sooner than this.", "Some of these results are doubtful; see the notes after them."], "reaction_energy_eV": {"r²SCAN+rVV10": 1.98, "rev-vdW-DF2": 1.67, "optB88-vdW": 1.67, "spread": "0.31 eV (16%)"}, "vibrations": "calculated and estimated", "log10_rate_of_crossing_its_top_per_molecule_per_second": {"r²SCAN+rVV10": [-17.7, -11.7, -7.6], "rev-vdW-DF2": [-13.5, -8.3, -4.8], "optB88-vdW": [-14.0, -8.7, -5.1], "spread": [4.2, 3.4, 2.8]}, "notes_on_the_results": {"doubts": ["By r²SCAN+rVV10 at 250 °C its product mostly falls back, so its rate of crossing is an upper limit on its decomposing by this path.", "In C₄H₁₀O₃P* → C₄H₁₀O₂P* + O* nothing was followed to the gas. Its products lie where the path ended, which may be far above their lowest places. So the molecule may decompose nearly as fast as it crosses that top."]}}, "notes_on_the_results": {"doubts": ["Its first molecule's energy is -1.86 eV in r²SCAN+rVV10, where the separate calculation of its reactions on the clean face gave -1.04, at another site or in another pose or cell.", "The layer with a hole lies 0.3 eV above the best packing of as many molecules, and one of its face's atoms is 1.4 Å from its place on the clean face. So the hole may be more reactive than a site that was never filled.", "The program warned of the cell with 3 molecules (changed order, unconfirmed state)."]}}, "SiOCH": {"form": "a layer of PC₄H₁₀O₃ from BuPO₃H₂, held by O–Si bonds, in place of some of the face's OH (BuPO₃H₂ + OH* → PC₄H₁₀O₃* + H₂O)", "doubts": ["Some of these results are doubtful; see the notes after them."], "molecules_in_the_cell": 1, "molecules_per_nm2": 0.7, "height_Å": 2.3, "bonds_to_the_face": {"O–Si": {"for_each_molecule": 1.0, "mean_Å": 1.64}}, "share_of_the_face_hidden_from_above": 0.27, "widest_opening_from_above_Å": 8.3, "face's_protons_left_in_the_cell": {"O–H": 1}, "energy_of_adding_the_first_eV": {"r²SCAN+rVV10": -0.58, "rev-vdW-DF2": -0.48, "optB88-vdW": -0.73, "HSE06-D3(BJ)": -0.67, "ωB97M-V": -0.69, "spread": "0.25 eV (43%)"}, "loss_by_H₂": {"equation": "C₄H₁₀O₃P* + H₂ → BuPO₃H₂ + H*", "reaction_energy_with_the_by_product_in_the_gas_eV": {"r²SCAN+rVV10": 1.68, "rev-vdW-DF2": 1.48, "optB88-vdW": 1.78, "HSE06-D3(BJ)": 1.64, "ωB97M-V": 1.73, "spread": "0.30 eV (18%)"}, "vibrations": "calculated", "log10_rate_per_molecule_per_second": {"r²SCAN+rVV10": [-16.1, -12.4, -9.9], "rev-vdW-DF2": [-15.3, -11.8, -9.4], "optB88-vdW": [-17.2, -13.3, -10.7], "HSE06-D3(BJ)": [-16.0, -12.4, -9.9], "ωB97M-V": [-18.9, -14.7, -11.9], "spread": [3.6, 2.9, 2.5]}}, "notes_on_the_results": {"doubts": ["The layer that we call full hides 27% of the face, not counting the face's own groups, and has an opening 8.3 Å wide. Molecules in another form might fill that."]}}}, "precursor_on_a_full_layer": {"oxidised Ru": {"not_searched": ["The layer leaves no site for exchange of its EtCp with the face's O–H.", "The clean face's reaction Ru(EtCp)₂ → Ru(EtCp)* + EtCp* wasn't searched here."], "whole_molecule": {"shortest_distances_Å": {"its H to an inhibitor's O": 2.17}, "height_of_its_Ru_above_the_undisturbed_layer's_highest_heavy_atom_Å": 0.9, "bader_charge_of_the_bound_molecule_e": 0.2, "binding_energy_eV": {"r²SCAN+rVV10": -0.92, "rev-vdW-DF2": -0.75, "optB88-vdW": -1.12, "spread": "0.37 eV (40%)"}, "vibrations": "estimated", "desorption": {"log10_prefactor_per_second_at_250_C": 18.2, "log10_rate_constant_per_second": {"r²SCAN+rVV10": [8.6, 10.4, 11.7], "rev-vdW-DF2": [10.7, 12.2, 13.1], "optB88-vdW": [6.2, 8.5, 10.0], "spread": [4.5]}}}, "other_reactions": [{"equation": "Ru(EtCp)₂ → C₁₄H₁₇Ru* + H*, by C–H scission", "doubts": ["Some of these results are doubtful; see the notes after them."], "r²SCAN+rVV10": {"reaction_energy_eV": 0.99}, "notes_on_the_results": {"doubts": ["At 250 °C its product mostly falls back.", "Other bonds changed too, or an inhibitor was pushed up, and the energies include that."]}}]}}, "precursor_on_a_layer_with_one_molecule_missing": {"oxidised Ru": {"not_searched": ["The clean face's reaction Ru(EtCp)₂ → Ru(EtCp)* + EtCp* wasn't searched here."], "whole_molecule": {"shortest_distances_Å": {"its H to an inhibitor's O": 2.43}, "height_of_its_Ru_above_the_undisturbed_layer's_highest_heavy_atom_Å": 0.1, "bader_charge_of_the_bound_molecule_e": 0.18, "binding_energy_eV": {"r²SCAN+rVV10": -1.08, "rev-vdW-DF2": -0.97, "optB88-vdW": -1.44, "spread": "0.47 eV (44%)"}, "vibrations": "estimated", "desorption": {"log10_prefactor_per_second_at_250_C": 18.2, "log10_rate_constant_per_second": {"r²SCAN+rVV10": [6.7, 8.9, 10.4], "rev-vdW-DF2": [8.1, 10.0, 11.3], "optB88-vdW": [2.4, 5.5, 7.5], "spread": [5.7, 4.5, 3.8]}}}, "other_reactions": [{"equation": "Ru(EtCp)₂ → C₁₄H₁₇Ru* + H*, by C–H scission", "doubts": ["Its way in between the inhibitors wasn't followed all the way from the gas, and may have a higher point.", "Some of these results are doubtful; see the notes after them."], "r²SCAN+rVV10": {"reaction_energy_eV": 0.69}, "notes_on_the_results": {"doubts": ["At 250 °C its product mostly falls back.", "Its saddle wasn't followed down to the reactants and the products.", "The search met a form of the layer that lies 0.54 eV below the one that it was given, and its energies count from that.", "Other bonds changed too, or an inhibitor was pushed up, and the energies include that."]}}], "notes_on_the_results": {"doubts": ["The search met a form of the layer that lies 0.54 eV below the one that it was given, and its energies count from that.", "The search took the layer to a still lower form. Relaxed alone in r²SCAN+rVV10, it lies 0.12 eV lower for the bound precursor, and that energy counts from it. No barrier to the layer's change was calculated."]}}, "SiOCH": "The cell holds one molecule, so this is the clean surface."}, "comparison": {"about": "These are calculated steps on ideal slabs, and no forecast of whether or where a film grows, even where the methods agree. A rule that we built on such steps called 22 of 50 published cases of selective deposition rightly (44%), where always saying “no selectivity” gets 25. What follows comes from the same states as the rates above. The precursor's uptake is how often an empty site gains it for at least a second. Where the bound molecule stays that long, every collision is assumed to count, less any that a calculated saddle before that state turns back. Otherwise it's the collisions times the chance of its likeliest reaction that leaves its central atom there. It has a range where a product can fall back or carry that atom off, or where the whole molecule, if it ignored its neighbours, would fill most sites but leaves within a second, as the further step that uses that state up takes a second or no time. Where r²SCAN+rVV10 has a by-product leave within that second, its calculated exit is the further step, and gives no range. By our own criterion the inhibitor stays where a lone molecule takes the layer's form within 100 s at 100 Pa, and then can't return to the gas within a second. A form that loses an H to a metal, or an acidic one to a bare metallic nitride's N or a metal's adsorbed O (whose hop to the metal is assumed), stays instead unless it's over 0.2 eV uphill in free energy, with that H adsorbed or gone as H₂ at 0.1 Pa, and always where we lack the H's energy. The layer is then taken to be complete, unless heat removes one of its molecules, or takes one over the top of a scission on a metal (other than a β hydrogen's), within a second, which may only thin it, and the precursor then has no rate. Nor has it where a form that wouldn't last crosses such a top, or loses one of two fragments other than H, sooner than it returns to the gas. Otherwise, where no form stays the surface is taken to be clean, though a few molecules may still break there, and where only another form does, whose layer wasn't calculated, the precursor has no rate. A layer is full by our own cut-off on what a further molecule gains, and a missing molecule's site is as it was before the inhibitor came. Further bonds, cross-links and reactions of a molecule's leftover ligands are left out, and only a few sorts of loss were searched. A form that has given off a by-product is assumed not to return, though on a hydroxylated oxide it might, by taking a neighbouring OH's proton.", "the_inhibitor's_fate": {"oxidised Ru": {"note": "These leave out a possible way of decomposing, which wasn't searched.", "r²SCAN+rVV10": ["stays", "stays", "stays"], "rev-vdW-DF2": ["stays", "stays", "stays"], "optB88-vdW": ["stays", "stays", "stays"]}, "SiOCH": {"note": "These leave out its decomposition, which has no calculated rate.", "r²SCAN+rVV10": ["stays", "stays", "stays"], "rev-vdW-DF2": ["stays", "stays", "stays"], "optB88-vdW": ["stays", "stays", "stays"], "HSE06-D3(BJ)": ["stays", "stays", "stays"], "ωB97M-V": ["stays", "stays", "stays"]}}, "log10_of_the_precursor's_uptake_on_oxidised Ru_over_that_on_SiOCH": {"without the inhibitor": {"r²SCAN+rVV10": ["18.7 to 22.7", 17.6, "12.0 to 14.4"], "rev-vdW-DF2": ["16.8 to 19.8", "13.3 to 15.1", "8.3 to 12.0"], "optB88-vdW": ["14.4 to 18.1", 13.7, "8.6 to 11.9"], "spread": [4.6, 4.3]}}, "at_250_C": {"the inhibitor": "By r²SCAN+rVV10, on oxidised Ru the inhibitor stays, and on SiOCH it stays. On oxidised Ru the layer may decompose far sooner than calculated, by a scission that wasn't searched. On oxidised Ru no rate is given for the layer's loss by H₂. On SiOCH the layer that we call full hides only 27% of the face, not counting any groups of the face's own. On SiOCH no rate is given for the layer's loss by heat.", "without the inhibitor": "By r²SCAN+rVV10, on oxidised Ru the precursor is taken up by reacting (Ru(EtCp)₂ → C₁₄H₁₇Ru* + H*, by C–H scission), at very roughly 10^3 s⁻¹. On oxidised Ru the top is approximate, so the rate is rough. On SiOCH the precursor is taken up by reacting (O–H* + Ru(EtCp)₂ → O–Ru(EtCp)* + EtCpH), at under 10^-10 s⁻¹. On SiOCH part of that reaction's way has no calculated top, so the rate may be too high. Its calculated uptake is at least tenfold faster on oxidised Ru by all 3 methods."}}, "run_times": {"about": "Measured hours of all the calculations that this pair draws on, most of which other records share. A card is a GPU.", "programs": ["dft", "dft", "PET-MAD-S 1.6.0", "PET-OMat-S 1.0.0", "dft-python", "simple-dftd3 1.7"], "r²SCAN+rVV10": {"core_hours": 6785.34, "card_hours": 7.8}, "rev-vdW-DF2": {"core_hours": 333.14}, "optB88-vdW": {"core_hours": 354.71}, "HSE06-D3(BJ)": {"core_hours": 1.66, "card_hours": 0.18}, "ωB97M-V": {"core_hours": 2.73, "card_hours": 0.38}, "searches, and other runs": {"core_hours": 2681.18, "card_hours": 0.3}}}